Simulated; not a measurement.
{"formula": "La4BiAs2P", "space_group": "P2/m", "property": "orbital make-up of the electronic states", "method": {"name": "r²SCAN+rVV10, with Löwdin's projections of the states", "program": "our DFT code", "known_error": "In our tests on 61 crystals, our DFT code and VASP agreed within 0.05 eV on a centre and 1 point on a share nine times in ten, but another choice of orbitals often changes a share by 10 to 60% of itself, and typically moves a centre by 0.1 eV, or by 0.3 for an early metal's d and 0.7 for a metal's p."}, "notes": ["Our DFT code projects the states on free atoms' orbitals, made orthogonal by Löwdin's method, and our own script averages over energy, so counts and shares are approximate.", "A shell's centre is the mean energy of the middle 80% of its filled states, over all its element's atoms, and its marks are the means around their 10% and 90% points. Its count includes its share of the bonds, so a formally empty shell has one too.", "Energies are from the Fermi level, and states are counted down to −12 eV, or −17 for La 5d, Bi 6s, Bi 6p, As 4s, As 4p and P 3p. A shell may have gaps between its marks, so its centre is a mean and needn't be a level. Weight in a distant band can pull a mark far out, and the centre too.", "Densities of states are of both spins, and are converged to about 5%, except beside narrow peaks and in dips. Those at the Fermi level are averaged over about 0.1 eV, so beside a steep edge they take in its tail.", "The rest of the states lies in shells that aren't named, such as most elements' outer s, or in no orbital, as between the atoms. Most metals' empty p shells aren't projected on, so their neighbours' counts and shares take in part of that weight.", "The d shell of La is wide enough to take in part of the neighbours' states, so its weight in the filled states and at the Fermi level can be too high.", "The f shell of La is empty in the free atom, so its count is mixed in from other states, and its weight in the filled states and at the Fermi level depends much on the projection.", "These states are calculated without spin–orbit coupling, which would split Bi 6p."], "caution": "The crystal's structure or ground state is in some doubt; see the notes after the results.", "values": {"filled_shells": {"La 5d": {"electrons_per_atom": 1.9, "centre_eV": null, "lower_mark_eV": null, "upper_mark_eV": -0.9}, "La 4f": {"electrons_per_atom": 0.2, "centre_eV": -1.21, "lower_mark_eV": -4.1, "upper_mark_eV": -0.5}, "Bi 6s": {"electrons_per_atom": 1.5, "centre_eV": -10.01, "lower_mark_eV": -10.3, "upper_mark_eV": -9.6}, "Bi 6p": {"electrons_per_atom": 3.7, "centre_eV": -1.46, "lower_mark_eV": -3.5, "upper_mark_eV": -0.6}, "As 4s": {"electrons_per_atom": 1.5, "centre_eV": -9.68, "lower_mark_eV": -10.1, "upper_mark_eV": -9.3}, "As 4p": {"electrons_per_atom": 3.9, "centre_eV": -1.75, "lower_mark_eV": -3.1, "upper_mark_eV": -0.8}, "P 3p": {"electrons_per_atom": 4.0, "centre_eV": -1.67, "lower_mark_eV": -2.7, "upper_mark_eV": -0.9}}, "states_at_the_fermi_level_per_eV_per_atom": 0.041, "mean_states_per_eV_per_atom_in_ranges_from_the_fermi_level": {"−1.5 to 0 eV": 0.84, "−0.3 to 0 eV": 0.078, "0 to 0.3 eV": 0.053, "0 to 1.5 eV": 0.26}, "shares_at_the_fermi_level_percent": {"La 5d": 40, "Bi 6p": 20, "As 4p": 19, "La 4f": 12, "P 3p": 7, "the rest": 2}, "states_at_the_fermi_level_per_eV_per_atom_of_its_element": {"La 5d": 0.033, "La 4f": 0.009, "Bi 6s": 0.0, "Bi 6p": 0.063, "As 4s": 0.0, "As 4p": 0.031, "P 3p": 0.023}}, "structure": {"cell": {"a": 7.662, "b": 4.418, "c": 7.68, "beta": 109.41}, "sites": [["La", "2m", 0.2524, 0, 0.7407], ["La", "2n", 0.2602, 0.5, 0.2641], ["Bi", "1a", 0, 0, 0], ["As", "1e", 0.5, 0.5, 0], ["As", "1g", 0.5, 0, 0.5], ["P", "1f", 0, 0.5, 0.5]], "relaxed_in": "r²SCAN+rVV10", "starting_structure": "a calculated one from the Alexandria database"}, "ground_state": {"method": "r²SCAN+rVV10", "program": "our DFT code", "energy_above_hull_meV_per_atom": 47, "magnetic_order": "none"}, "notes_on_the_results": {"notes": ["Part of La 5d lies far down, among the s bands, which pull its lower mark down to −8.2 eV, and can pull its centre too, which comes out at −2.18 eV, so neither is given as a value.", "Within 1.5 eV of the Fermi level the density of states, per eV and atom and averaged over about 0.1 eV, is highest (2.02) at the lower end of that range. Within 1.5 eV of the Fermi level it is lowest (0.029) at +0.05 eV.", "The remaining notes are on the crystal's structure and ground state.", "The ground state's bands, in r²SCAN+rVV10, touch or overlap only slightly, and that functional can close a real gap.", "Spin–orbit coupling takes the ground state's density of states at the Fermi level from 0.04 to 0.07 per eV per atom."]}, "run_times": {"this_property": ["Our DFT code, r²SCAN+rVV10 single point with density of states (8 atoms, 200 k-points, 1,215-point k-mesh for the density of states): 39 s on 16 vCPUs (AMD EPYC)."]}}